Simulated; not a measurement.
{"pair": "Co–Bi", "atomic_numbers": [27, 83], "series": ["Short-range repulsion between Co and another atom", "Short-range repulsion between Bi and another atom"], "about": "The energy of two neutral atoms as they're pushed together, over that of the separate atoms in the same method. It sets how an ion scatters and slows in plasma etching, sputtering and implantation. Each value is that of the lowest electronic state found with the nuclei at rest. A real collision can be too fast to stay in that state, and can eject electrons, and in a solid the neighbours change the last few eV.", "method": "All-electron calculations in PySCF, spin-unrestricted, with scalar relativity (spin-free X2C), Gaussian nuclei, density fitting and no spin–orbit coupling. The basis is Dyall's uncontracted all-electron triple-zeta one, to which we added even-tempered diffuse functions, and d and f functions in its gaps. It has no counterpoise correction. Of the functionals, r²SCAN is the main one, and only ωB97M-V has a term for dispersion.", "search": "At each distance r²SCAN searched the spins and the numbers of filled σ, π, δ and φ orbitals, in the like double-zeta basis, with real orbitals and the symmetry C2v. It moved one electron at a time, tried the neighbouring distances' configurations and orbitals, and tried opposite spins on the two atoms. The other methods ranked up to twelve of its configurations within 2 eV of its lowest, in that basis. Its own lowest few and each of theirs were then run in the triple-zeta basis, where each method gives its lowest. They all start from r²SCAN's orbitals, so they can miss a state that it puts higher or lacks, as where Hartree–Fock would part the two spins further, or slide into another of the same symmetry. No solution's stability was tested, so one may be a saddle point, and too high. For each free atom, up to eight within 2 eV were run in every method. A d-block atom was also run from every high-spin filling of its s and d orbitals, and of their hybrids. Under about 100 eV, Hartree–Fock then made a like search of its own for the pair, and gives the lower of its two results. MP2 and CCSD(T) weren't run on that search's states.", "correlated_methods": "CCSD(T) is unrestricted MP2 in the triple-zeta basis, plus the difference between CCSD(T) and MP2 in the double-zeta one, without its highest empty orbitals. For the pair it's the lowest over the configurations that are lowest in r²SCAN, ωB97M-V or MP2. A run with an amplitude over 0.6 has broken down, and isn't counted, for the pair or for an atom. CCSD(T) also needs the same Hartree–Fock determinant in both bases. So under 100 eV it isn't given where a jump in the difference between their MP2 correlation energies suggests otherwise, as at about 0.2% of points. MP2 and CCSD(T) correlate the outer 24 of the 110 electrons, and are given only at distances where a gap still lies between those and the rest. In MP2 tests of four heavy pairs that freeze shallow shells, that raised the repulsion by up to 4% at 20 to 110 eV, and by up to 16% at a few eV.", "formulas": "ZBL, Kr–C and Molière aren't calculations of this pair. They're the general screened Coulomb formulas that simulators of sputtering and implantation use, with the last two on Firsov's screening length, as in SDTrimSP's manual (Mutzke et al., report IPP 2019-02).", "numerical_checks": "A sample of 89 pairs was searched again, about twice as widely. Atoms with open d shells are the hardest to search, and there is one such atom in 39 of those pairs, and two in 14. Of the sample's 1845 distances, the second search was over 0.05 eV lower at 5 (at worst by 0.08 eV, for Mg–La at 2.2 Å, or 4% of its energy of 2.11 eV), and the first at 4 (at worst by 0.12 eV, for Br–Zr at 2 Å, or 7.1% of its energy of -1.67 eV). At 24 test geometries of 12 pairs, a much finer grid, exact integrals on the same density, and dropping fewer nearly dependent functions each moved r²SCAN's repulsion by at most 0.004 eV, and at most 0.7%.", "lab_check": "This sort of pair hasn't been checked against measurements, which we have only for pairs of noble gases. Pairs of noble gases missed our check against 26 curves of 14 pairs, which were fitted to the scattering of fast beams between 1954 and 1974, and mostly come from one review (Leonas, Sov. Phys. Usp. 15, 266 (1973)). At the middles of those curves, from 0.4 to 78 eV, r²SCAN's closest approach is off by a mean 5.4% (the mark was 5%, the signed mean is +3.7% and the worst 13%), CCSD(T)'s by 5.4% and the ZBL formula's by 9.7%. In its changes between pairs, of a mean 0.61 Å, r²SCAN is off by 21% (the mark was a third), with the right sign in 219 of the 222 over 0.1 Å.", "doubts": ["CCSD(T) puts the free Co atom's configuration that is lowest in r²SCAN 0.7 eV over another. So the two methods' curves end in unlike atoms, and r²SCAN's last few eV are less sure, as are the formulas' errors against them.", "All the methods lack spin–orbit coupling, which is strong in Bi. In rough tests of six pairs with W, Pt, Pb or Bi (smeared r²SCAN without spin, in the double-zeta basis), it raised the repulsion by 8 to 48% at 2 to 5 eV, and moved it by up to 5% near 35 eV, and by at most 0.6% over 200 eV. So the last few eV are probably too low, and the free atom's spin needn't be the real one's.", "Some of these results are doubtful; see the notes after them."], "free_atoms_in_r²SCAN": {"Co": {"spin": 3, "highest_filled_level_eV": -4.22}, "Bi": {"spin": 3, "highest_filled_level_eV": -5.56}}, "energies_eV": [{"distance_Å": 0.35, "r²SCAN": 7954.4, "LDA": 7934.9, "PBE0": 7949.2, "ωB97M-V": 7954.0, "Hartree–Fock": 7961.2, "ZBL": 8655.2, "Kr–C": 7830.8, "Molière": 8870.9}, {"distance_Å": 0.4, "r²SCAN": 5451.2, "LDA": 5434.7, "PBE0": 5446.9, "ωB97M-V": 5450.8, "Hartree–Fock": 5456.7, "ZBL": 5972.4, "Kr–C": 5356.9, "Molière": 6346.7}, {"distance_Å": 0.45, "r²SCAN": 3862.5, "LDA": 3848.4, "PBE0": 3859.3, "ωB97M-V": 3862.7, "Hartree–Fock": 3868.7, "ZBL": 4237.3, "Kr–C": 3763.1, "Molière": 4637.8}, {"distance_Å": 0.5, "r²SCAN": 2789.8, "LDA": 2777.5, "PBE0": 2787.4, "ωB97M-V": 2790.5, "Hartree–Fock": 2797.2, "ZBL": 3074.9, "Kr–C": 2702.2, "Molière": 3442.0}, {"distance_Å": 0.6, "r²SCAN": 1485.8, "LDA": 1476.8, "PBE0": 1484.2, "ωB97M-V": 1486.8, "Hartree–Fock": 1492.0, "ZBL": 1706.6, "Kr–C": 1468.4, "Molière": 1959.5}, {"distance_Å": 0.7, "r²SCAN": 831.5, "LDA": 824.6, "PBE0": 830.6, "ωB97M-V": 832.5, "Hartree–Fock": 837.7, "ZBL": 998.3, "Kr–C": 841.5, "Molière": 1150.2}, {"distance_Å": 0.8, "r²SCAN": 494.3, "LDA": 488.7, "PBE0": 494.0, "ωB97M-V": 495.5, "Hartree–Fock": 501.4, "MP2": 494.5, "CCSD(T)": 495.9, "ZBL": 607.3, "Kr–C": 501.1, "Molière": 689.8}, {"distance_Å": 0.9, "r²SCAN": 306.6, "LDA": 301.6, "PBE0": 306.5, "ωB97M-V": 307.8, "Hartree–Fock": 314.3, "MP2": 306.8, "CCSD(T)": 308.5, "ZBL": 381.1, "Kr–C": 306.8, "Molière": 420.4}, {"distance_Å": 1.0, "r²SCAN": 195.1, "LDA": 190.5, "PBE0": 195.1, "ωB97M-V": 196.1, "Hartree–Fock": 203.1, "MP2": 195.0, "CCSD(T)": 196.7, "ZBL": 245.4, "Kr–C": 191.8, "Molière": 259.4}, {"distance_Å": 1.1, "r²SCAN": 124.6, "LDA": 120.5, "PBE0": 125.1, "ωB97M-V": 126.0, "Hartree–Fock": 133.0, "MP2": 124.3, "CCSD(T)": 126.3, "ZBL": 161.6, "Kr–C": 121.7, "Molière": 161.7}, {"distance_Å": 1.2, "r²SCAN": 79.11, "LDA": 75.39, "PBE0": 79.78, "ωB97M-V": 80.44, "Hartree–Fock": 87.66, "MP2": 78.82, "CCSD(T)": 80.55, "ZBL": 108.6, "Kr–C": 78.15, "Molière": 101.6}, {"distance_Å": 1.3, "r²SCAN": 50.71, "LDA": 47.3, "PBE0": 51.43, "ωB97M-V": 51.94, "Hartree–Fock": 58.73, "MP2": 48.66, "CCSD(T)": 51.96, "ZBL": 74.35, "Kr–C": 50.65, "Molière": 64.32}, {"distance_Å": 1.4, "r²SCAN": 32.81, "LDA": 29.48, "PBE0": 33.61, "ωB97M-V": 34.07, "Hartree–Fock": 39.36, "MP2": 29.89, "CCSD(T)": 33.79, "ZBL": 51.75, "Kr–C": 33.07, "Molière": 40.95}, {"distance_Å": 1.5, "r²SCAN": 20.76, "LDA": 17.44, "PBE0": 21.33, "ωB97M-V": 21.8, "Hartree–Fock": 26.73, "MP2": 17.4, "CCSD(T)": 21.28, "ZBL": 36.57, "Kr–C": 21.72, "Molière": 26.21}, {"distance_Å": 1.6, "r²SCAN": 12.67, "LDA": 9.493, "PBE0": 13.37, "ωB97M-V": 13.74, "Hartree–Fock": 18.47, "MP2": 9.384, "CCSD(T)": 13.13, "ZBL": 26.2, "Kr–C": 14.34, "Molière": 16.85}, {"distance_Å": 1.8, "r²SCAN": 3.677, "LDA": 1.219, "PBE0": 4.331, "ωB97M-V": 4.64, "Hartree–Fock": 8.771, "MP2": 4.507, "CCSD(T)": 4.656, "ZBL": 13.94, "Kr–C": 6.327, "Molière": 7.04}, {"distance_Å": 2.0, "r²SCAN": -0.035, "LDA": -1.867, "PBE0": 0.574, "ωB97M-V": 0.832, "Hartree–Fock": 4.219, "MP2": 0.636, "CCSD(T)": 0.818, "ZBL": 7.708, "Kr–C": 2.828, "Molière": 2.979}, {"distance_Å": 2.2, "r²SCAN": -1.425, "LDA": -2.948, "PBE0": -0.925, "ωB97M-V": -0.66, "Hartree–Fock": 2.122, "MP2": -0.83, "CCSD(T)": -0.529, "ZBL": 4.394, "Kr–C": 1.277, "Molière": 1.273}], "closest_approach": {"about": "The turning point of a head-on collision with that energy in the centre-of-mass frame, by interpolating each method's energies.", "values": [{"energy_eV": 1, "distance_Å": {"r²SCAN": 1.922, "LDA": 1.81, "PBE0": 1.966, "ωB97M-V": 1.986, "MP2": 1.971, "CCSD(T)": 1.984, "ZBL": 2.764, "Kr–C": 2.262, "Molière": 2.257}, "formulas'_errors_in_%_of_r²SCAN's_distance": {"ZBL": 43.8, "Kr–C": 17.7, "Molière": 17.4}, "of_the_methods_but_Hartree–Fock": {"spread_in_%_of_r²SCAN's_distance": 9.2, "against_ZBL": "all stop the atoms closer together"}}, {"energy_eV": 3, "distance_Å": {"r²SCAN": 1.826, "LDA": 1.737, "PBE0": 1.853, "ωB97M-V": 1.866, "Hartree–Fock": 2.098, "MP2": 1.864, "CCSD(T)": 1.865, "ZBL": 2.341, "Kr–C": 1.985, "Molière": 1.998}, "formulas'_errors_in_%_of_r²SCAN's_distance": {"ZBL": 28.2, "Kr–C": 8.8, "Molière": 9.5}, "of_the_methods_but_Hartree–Fock": {"spread_in_%_of_r²SCAN's_distance": 7.1, "against_ZBL": "all stop the atoms closer together"}}, {"energy_eV": 10, "distance_Å": {"r²SCAN": 1.644, "LDA": 1.592, "PBE0": 1.657, "ωB97M-V": 1.663, "Hartree–Fock": 1.764, "MP2": 1.588, "CCSD(T)": 1.656, "ZBL": 1.911, "Kr–C": 1.688, "Molière": 1.719}, "formulas'_errors_in_%_of_r²SCAN's_distance": {"ZBL": 16.2, "Kr–C": 2.7, "Molière": 4.6}, "of_the_methods_but_Hartree–Fock": {"spread_in_%_of_r²SCAN's_distance": 4.6, "against_ZBL": "all stop the atoms closer together"}}, {"energy_eV": 30, "distance_Å": {"r²SCAN": 1.42, "LDA": 1.396, "PBE0": 1.426, "ωB97M-V": 1.429, "Hartree–Fock": 1.47, "MP2": 1.399, "CCSD(T)": 1.426, "ZBL": 1.559, "Kr–C": 1.423, "Molière": 1.47}, "formulas'_errors_in_%_of_r²SCAN's_distance": {"ZBL": 9.8, "Kr–C": 0.2, "Molière": 3.5}, "of_the_methods_but_Hartree–Fock": {"spread_in_%_of_r²SCAN's_distance": 2.3, "against_ZBL": "all stop the atoms closer together"}}, {"energy_eV": 100, "distance_Å": {"r²SCAN": 1.148, "LDA": 1.14, "PBE0": 1.15, "ωB97M-V": 1.151, "Hartree–Fock": 1.168, "MP2": 1.148, "CCSD(T)": 1.152, "ZBL": 1.221, "Kr–C": 1.144, "Molière": 1.204}, "formulas'_errors_in_%_of_r²SCAN's_distance": {"ZBL": 6.4, "Kr–C": -0.4, "Molière": 4.8}, "of_the_methods_but_Hartree–Fock": {"spread_in_%_of_r²SCAN's_distance": 1.0, "against_ZBL": "all stop the atoms closer together"}}, {"energy_eV": 300, "distance_Å": {"r²SCAN": 0.905, "LDA": 0.901, "PBE0": 0.905, "ωB97M-V": 0.906, "Hartree–Fock": 0.91, "MP2": 0.905, "CCSD(T)": 0.906, "ZBL": 0.954, "Kr–C": 0.905, "Molière": 0.97}, "formulas'_errors_in_%_of_r²SCAN's_distance": {"ZBL": 5.4, "Kr–C": 0.0, "Molière": 7.2}, "of_the_methods_but_Hartree–Fock": {"spread_in_%_of_r²SCAN's_distance": 0.5, "against_ZBL": "all stop the atoms closer together"}}, {"energy_eV": 1000, "distance_Å": {"r²SCAN": 0.667, "LDA": 0.666, "PBE0": 0.667, "ωB97M-V": 0.667, "Hartree–Fock": 0.668, "ZBL": 0.7, "Kr–C": 0.668, "Molière": 0.727}, "formulas'_errors_in_%_of_r²SCAN's_distance": {"ZBL": 4.9, "Kr–C": 0.2, "Molière": 9.0}, "of_the_methods_but_Hartree–Fock": {"spread_in_%_of_r²SCAN's_distance": 0.2, "against_ZBL": "all stop the atoms closer together"}}, {"energy_eV": 3000, "distance_Å": {"r²SCAN": 0.4888, "LDA": 0.4881, "PBE0": 0.4886, "ωB97M-V": 0.4888, "Hartree–Fock": 0.4891, "ZBL": 0.504, "Kr–C": 0.4839, "Molière": 0.524}, "formulas'_errors_in_%_of_r²SCAN's_distance": {"ZBL": 3.1, "Kr–C": -1.0, "Molière": 7.2}, "of_the_methods_but_Hartree–Fock": {"spread_in_%_of_r²SCAN's_distance": 0.1, "against_ZBL": "all stop the atoms closer together"}}]}, "momentum_transfer_cross_section": {"about": "The classical scattering integral of 1 − cos θ over the impact area, at that energy in the centre-of-mass frame, by our own quadrature. A calculated curve counts only where it's positive, so the pair's attraction is left out. The nuclear stopping is the energy that the moving atom loses to one at rest, integrated over the impact area, and so is that area times half its loss in a head-on collision. It's for the elements' mean masses, and leaves out electronic stopping.", "values": [{"energy_eV": 100, "area_Å²": {"r²SCAN": 4.76, "LDA": 4.68, "PBE0": 4.77, "ωB97M-V": 4.78, "MP2": 4.7, "CCSD(T)": 4.78, "ZBL": 5.42, "Kr–C": 4.69, "Molière": 5.12}, "formulas'_errors_in_%_of_r²SCAN's_area": {"ZBL": 13.9, "Kr–C": -1.3, "Molière": 7.7}, "nuclear_stopping": {"Co on Bi": {"energy_in_the_laboratory_eV": 128, "eV_Å²": {"r²SCAN": 209.0, "ZBL": 238.0}}, "Bi on Co": {"energy_in_the_laboratory_eV": 455, "eV_Å²": {"r²SCAN": 742.0, "ZBL": 845.0}}}}, {"energy_eV": 300, "area_Å²": {"r²SCAN": 3.05, "LDA": 3.03, "PBE0": 3.05, "ωB97M-V": 3.06, "MP2": 3.05, "CCSD(T)": 3.06, "ZBL": 3.37, "Kr–C": 3.02, "Molière": 3.42}, "formulas'_errors_in_%_of_r²SCAN's_area": {"ZBL": 10.5, "Kr–C": -1.1, "Molière": 12.0}, "nuclear_stopping": {"Co on Bi": {"energy_in_the_laboratory_eV": 385, "eV_Å²": {"r²SCAN": 403.0, "ZBL": 445.0}}, "Bi on Co": {"energy_in_the_laboratory_eV": 1364, "eV_Å²": {"r²SCAN": 1430.0, "ZBL": 1580.0}}}}, {"energy_eV": 1000, "area_Å²": {"r²SCAN": 1.7, "LDA": 1.69, "PBE0": 1.7, "ωB97M-V": 1.7, "ZBL": 1.87, "Kr–C": 1.71, "Molière": 2.0}, "formulas'_errors_in_%_of_r²SCAN's_area": {"ZBL": 10.3, "Kr–C": 0.4, "Molière": 18.0}, "nuclear_stopping": {"Co on Bi": {"energy_in_the_laboratory_eV": 1282, "eV_Å²": {"r²SCAN": 748.0, "ZBL": 825.0}}, "Bi on Co": {"energy_in_the_laboratory_eV": 4546, "eV_Å²": {"r²SCAN": 2650.0, "ZBL": 2920.0}}}}, {"energy_eV": 3000, "area_Å²": {"r²SCAN": 0.939, "LDA": 0.937, "PBE0": 0.939, "ωB97M-V": 0.939, "ZBL": 1.01, "Kr–C": 0.93, "Molière": 1.1}, "formulas'_errors_in_%_of_r²SCAN's_area": {"ZBL": 7.7, "Kr–C": -1.0, "Molière": 17.3}, "nuclear_stopping": {"Co on Bi": {"energy_in_the_laboratory_eV": 3846, "eV_Å²": {"r²SCAN": 1240.0, "ZBL": 1340.0}}, "Bi on Co": {"energy_in_the_laboratory_eV": 13638, "eV_Å²": {"r²SCAN": 4400.0, "ZBL": 4740.0}}}}]}, "electronic_states": {"about": "In r²SCAN. The screening is the energy as a share of the bare nuclei's repulsion. The spin is the excess of electrons with one spin over those with the other, or 2S. Where S² is well over S(S + 1), the determinant mixes several spin states, and its spin needn't be the true ground state's. Other methods' spins are given where their lowest configuration's differs. A dipole is positive if the second atom's end is. The next configuration's energy is over the lowest's, and is given only where one that was run lies within 1 eV. It has to differ in its numbers of σ, π, δ or φ electrons, or of doubly filled orbitals.", "values": [{"distance_Å": 0.35, "screening": 0.0863, "electrons": "39 σ, 46 π, 20 δ, 5 φ", "spin": 4, "S²": 6.01, "highest_filled_level_eV": -3.7, "dipole_D": -2.55, "starts_tried": 18}, {"distance_Å": 0.4, "screening": 0.0676, "electrons": "40 σ, 46 π, 20 δ, 4 φ", "spin": 2, "S²": 2.02, "highest_filled_level_eV": -4.32, "dipole_D": -1.61, "starts_tried": 19}, {"distance_Å": 0.45, "screening": 0.0539, "electrons": "40 σ, 46 π, 20 δ, 4 φ", "spin": 2, "S²": 2.01, "highest_filled_level_eV": -4.23, "dipole_D": -2.24, "starts_tried": 17}, {"distance_Å": 0.5, "screening": 0.0432, "electrons": "40 σ, 46 π, 20 δ, 4 φ", "spin": 2, "S²": 2.01, "highest_filled_level_eV": -4.07, "dipole_D": -2.57, "starts_tried": 13}, {"distance_Å": 0.6, "screening": 0.0276, "electrons": "40 σ, 46 π, 20 δ, 4 φ", "spin": 2, "S²": 2.01, "highest_filled_level_eV": -4.72, "dipole_D": -1.06, "starts_tried": 10}, {"distance_Å": 0.7, "screening": 0.018, "electrons": "40 σ, 46 π, 20 δ, 4 φ", "spin": 2, "S²": 2.01, "highest_filled_level_eV": -5.73, "dipole_D": 0.42, "starts_tried": 11}, {"distance_Å": 0.8, "screening": 0.0123, "electrons": "39 σ, 47 π, 20 δ, 4 φ", "spin": 2, "S²": 2.01, "highest_filled_level_eV": -4.83, "dipole_D": -1.49, "next_configuration_eV": 0.08, "starts_tried": 11}, {"distance_Å": 0.9, "screening": 0.00855, "electrons": "39 σ, 47 π, 20 δ, 4 φ", "spin": 2, "S²": 2.01, "highest_filled_level_eV": -5.71, "dipole_D": -0.06, "next_configuration_eV": 0.24, "starts_tried": 11}, {"distance_Å": 1.0, "screening": 0.00604, "electrons": "39 σ, 47 π, 20 δ, 4 φ", "spin": 2, "S²": 2.01, "highest_filled_level_eV": -5.58, "dipole_D": -0.02, "spin_in_other_methods": {"LDA": 0, "PBE0": 0, "ωB97M-V": 0, "Hartree–Fock": 0, "MP2": 0, "CCSD(T)": 0}, "next_configuration_eV": 0.1, "starts_tried": 14}, {"distance_Å": 1.1, "screening": 0.00425, "electrons": "40 σ, 46 π, 20 δ, 4 φ", "spin": 2, "S²": 2.04, "highest_filled_level_eV": -4.92, "dipole_D": 0.57, "next_configuration_eV": 0.41, "starts_tried": 17}, {"distance_Å": 1.2, "screening": 0.00294, "electrons": "40 σ, 46 π, 20 δ, 4 φ", "spin": 2, "S²": 2.07, "highest_filled_level_eV": -5.12, "dipole_D": 0.07, "starts_tried": 36}, {"distance_Å": 1.3, "screening": 0.00204, "electrons": "40 σ, 46 π, 20 δ, 4 φ", "spin": 2, "S²": 2.1, "highest_filled_level_eV": -4.62, "dipole_D": 0.26, "spin_in_other_methods": {"Hartree–Fock": 4}, "next_configuration_eV": 0.68, "starts_tried": 45}, {"distance_Å": 1.4, "screening": 0.00142, "electrons": "41 σ, 45 π, 20 δ, 4 φ", "spin": 2, "S²": 2.01, "highest_filled_level_eV": -4.38, "dipole_D": 0.52, "spin_in_other_methods": {"PBE0": 4, "Hartree–Fock": 4, "MP2": 0}, "next_configuration_eV": 0.18, "starts_tried": 39}, {"distance_Å": 1.5, "screening": 0.000965, "electrons": "41 σ, 46 π, 19 δ, 4 φ", "spin": 4, "S²": 6.01, "highest_filled_level_eV": -4.93, "dipole_D": -0.12, "spin_in_other_methods": {"LDA": 0, "MP2": 0, "CCSD(T)": 0}, "next_configuration_eV": 0.04, "starts_tried": 45}, {"distance_Å": 1.6, "screening": 0.000628, "electrons": "42 σ, 44 π, 20 δ, 4 φ", "spin": 0, "S²": 0.0, "highest_filled_level_eV": -4.52, "dipole_D": -0.39, "spin_in_other_methods": {"PBE0": 2, "ωB97M-V": 2, "Hartree–Fock": 4}, "next_configuration_eV": 0.05, "starts_tried": 39}, {"distance_Å": 1.8, "screening": 0.000205, "electrons": "42 σ, 45 π, 19 δ, 4 φ", "spin": 2, "S²": 2.26, "highest_filled_level_eV": -4.63, "dipole_D": -1.0, "spin_in_other_methods": {"LDA": 0, "MP2": 4}, "next_configuration_eV": 0.39, "starts_tried": 33}, {"distance_Å": 2.0, "screening": -2.14e-06, "electrons": "42 σ, 45 π, 19 δ, 4 φ", "spin": 2, "S²": 2.5, "highest_filled_level_eV": -4.61, "dipole_D": -1.32, "spin_in_other_methods": {"MP2": 4}, "next_configuration_eV": 0.16, "starts_tried": 36}, {"distance_Å": 2.2, "screening": -9.71e-05, "electrons": "41 σ, 46 π, 19 δ, 4 φ", "spin": 4, "S²": 6.05, "highest_filled_level_eV": -4.81, "dipole_D": -2.23, "spin_in_other_methods": {"LDA": 2, "ωB97M-V": 2, "Hartree–Fock": 2, "CCSD(T)": 2}, "next_configuration_eV": 0.01, "starts_tried": 44}]}, "convergence_with_the_basis": [{"distance_Å": 0.5, "r²SCAN_eV": {"double_zeta": 2841.5, "triple_zeta": 2789.8, "quadruple_zeta": 2784.9}, "triple_over_quadruple_in_%": 0.2}, {"distance_Å": 0.9, "r²SCAN_eV": {"double_zeta": 313.0, "triple_zeta": 306.6, "quadruple_zeta": 305.5}, "triple_over_quadruple_in_%": 0.4}, {"distance_Å": 1.4, "r²SCAN_eV": {"double_zeta": 33.44, "triple_zeta": 32.81, "quadruple_zeta": 32.72}, "triple_over_quadruple_in_%": 0.3}, {"distance_Å": 1.8, "r²SCAN_eV": {"double_zeta": 3.805, "triple_zeta": 3.677, "quadruple_zeta": 3.665}, "triple_over_quadruple_in_%": 0.4}], "against_VASP": {"about": "How close VASP's PAW files can come. These are other runs than those above: r²SCAN without spin and with Fermi smearing of 0.3 eV, for the pair and its atoms, so that both codes treat spin and occupations alike. The values are free energies. VASP had its PBE-made files, a cubic box of 11 Å and the stated cutoff. Its error is against PySCF with all electrons, and includes those of its frozen cores, its overlapping spheres, its cutoff and its box, and that of PySCF's basis. The box's reached 3.5% in tests with Cs, at 3 eV. VASP's error is given as a percentage only where the all-electron repulsion is over 3 eV. A null is a run that didn't converge or finish, as VASP's may not where its spheres overlap far.", "values": [{"distance_Å": 1.0, "all_electrons_eV": 192.4, "VASP_eV": {"Co and Bi at 400 eV": 11.36, "Co_pv and Bi_d at 400 eV": 82.3, "Co_sv_GW and Bi_sv_GW at 900 eV": 210.6}, "error_in_%": {"Co and Bi at 400 eV": -94.1, "Co_pv and Bi_d at 400 eV": -57.2, "Co_sv_GW and Bi_sv_GW at 900 eV": 9.5}}, {"distance_Å": 1.1, "all_electrons_eV": 122.3, "VASP_eV": {"Co and Bi at 400 eV": 5.282, "Co_pv and Bi_d at 400 eV": 50.92, "Co_sv_GW and Bi_sv_GW at 900 eV": 127.0}, "error_in_%": {"Co and Bi at 400 eV": -95.7, "Co_pv and Bi_d at 400 eV": -58.4, "Co_sv_GW and Bi_sv_GW at 900 eV": 3.8}}, {"distance_Å": 1.2, "all_electrons_eV": 76.89, "VASP_eV": {"Co and Bi at 400 eV": 3.93, "Co_pv and Bi_d at 400 eV": 35.78, "Co_sv_GW and Bi_sv_GW at 900 eV": 79.02}, "error_in_%": {"Co and Bi at 400 eV": -94.9, "Co_pv and Bi_d at 400 eV": -53.5, "Co_sv_GW and Bi_sv_GW at 900 eV": 2.8}}, {"distance_Å": 1.3, "all_electrons_eV": 48.33, "VASP_eV": {"Co and Bi at 400 eV": 4.389, "Co_pv and Bi_d at 400 eV": 27.22, "Co_sv_GW and Bi_sv_GW at 900 eV": 49.79}, "error_in_%": {"Co and Bi at 400 eV": -90.9, "Co_pv and Bi_d at 400 eV": -43.7, "Co_sv_GW and Bi_sv_GW at 900 eV": 3.0}}, {"distance_Å": 1.4, "all_electrons_eV": 30.14, "VASP_eV": {"Co and Bi at 400 eV": 4.887, "Co_pv and Bi_d at 400 eV": 20.69, "Co_sv_GW and Bi_sv_GW at 900 eV": 30.96}, "error_in_%": {"Co and Bi at 400 eV": -83.8, "Co_pv and Bi_d at 400 eV": -31.4, "Co_sv_GW and Bi_sv_GW at 900 eV": 2.7}}, {"distance_Å": 1.5, "all_electrons_eV": 18.05, "VASP_eV": {"Co and Bi at 400 eV": 4.498, "Co_pv and Bi_d at 400 eV": 14.65, "Co_sv_GW and Bi_sv_GW at 900 eV": 18.52}, "error_in_%": {"Co and Bi at 400 eV": -75.1, "Co_pv and Bi_d at 400 eV": -18.9, "Co_sv_GW and Bi_sv_GW at 900 eV": 2.6}}, {"distance_Å": 1.6, "all_electrons_eV": 10.01, "VASP_eV": {"Co and Bi at 400 eV": 3.216, "Co_pv and Bi_d at 400 eV": 9.252, "Co_sv_GW and Bi_sv_GW at 900 eV": 10.28}, "error_in_%": {"Co and Bi at 400 eV": -67.9, "Co_pv and Bi_d at 400 eV": -7.5, "Co_sv_GW and Bi_sv_GW at 900 eV": 2.7}}, {"distance_Å": 1.8, "all_electrons_eV": 1.349, "VASP_eV": {"Co and Bi at 400 eV": 0.005, "Co_pv and Bi_d at 400 eV": 1.626, "Co_sv_GW and Bi_sv_GW at 900 eV": 1.443}}, {"distance_Å": 2.0, "all_electrons_eV": -2.065, "VASP_eV": {"Co and Bi at 400 eV": -2.216, "Co_pv and Bi_d at 400 eV": -1.953, "Co_sv_GW and Bi_sv_GW at 900 eV": -2.029}}, {"distance_Å": 2.2, "all_electrons_eV": -3.159, "VASP_eV": {"Co and Bi at 400 eV": -3.157, "Co_pv and Bi_d at 400 eV": -3.114, "Co_sv_GW and Bi_sv_GW at 900 eV": -3.14}}, {"distance_Å": 2.4, "all_electrons_eV": -3.258, "VASP_eV": {"Co and Bi at 400 eV": -3.24, "Co_pv and Bi_d at 400 eV": -3.231, "Co_sv_GW and Bi_sv_GW at 900 eV": -3.243}}]}, "notes_on_the_results": {"doubts": ["At 1.2, 1.3, 1.8, 2 Å a coupled-cluster amplitude is over 0.25, so one determinant describes the pair poorly, and MP2 and CCSD(T) are less sure there.", "At 1.4, 1.5, 1.6 Å MP2 is over 1.5 eV and over 10% from CCSD(T), so its second order isn't enough there."]}, "run_times": ["a free atom's levels in PySCF, in r²SCAN and then Hartree–Fock, to choose its frozen core, 2 runs (1 atoms): 7 to 11 s each on 16 vCPUs (AMD EPYC, Intel Xeon).", "all-electron runs of a free atom in PySCF: a search of its configurations in r²SCAN, and then LDA, PBE0, ωB97M-V, Hartree–Fock, MP2 and CCSD(T), 2 runs (1 atoms): 89 to 96 s each on 16 vCPUs (AMD EPYC, Intel Xeon).", "all-electron runs of the pair at each distance in PySCF: a search of its configurations in r²SCAN, and then LDA, PBE0, ωB97M-V, Hartree–Fock, MP2 and CCSD(T) (2 atoms): 10,551 s on 32 vCPUs (Intel Xeon).", "a search of the pair's configurations, in all-electron Hartree–Fock in PySCF (2 atoms): 5,876 s on 32 vCPUs (AMD EPYC).", "all-electron runs of a free atom in PySCF, from each high-spin filling of its s and d orbitals: r²SCAN, LDA, PBE0, ωB97M-V, Hartree–Fock, MP2 and CCSD(T) (1 atoms): 125 s on 16 vCPUs (AMD EPYC).", "all-electron r²SCAN single points without spin in PySCF, of the pair and its atoms (2 atoms): 390 s on 16 vCPUs (AMD EPYC)."]}